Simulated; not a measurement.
{"formula": "Sc2Mn3Ir", "space_group": "P6_3/mmc", "property": "magnetocrystalline anisotropy and orbital moments", "method": {"name": "r²SCAN with spin–orbit coupling, in the projected form, by second variation, summed by tetrahedra, without the spins' canting", "program": "dft", "known_error": "On 20 ferromagnetic metals in our tests, given their measured structures and orders, it had the measured easy direction for 16 and the anisotropy constant within a factor of two for 10, but another order can reverse its sign. r²SCAN has no unique form for spins that can tilt. On 60 random magnets with small cells, in the DFT code but with smearing, older PAW data and coarser k-meshes, the spin–orbit part in its multicollinear form, which we trust less, differed from the projected form's by a median of 21%, and had the other sign for 6."}, "notes": ["The anisotropy field is 2K/M, the magnetic hardness is √(K/μ₀M²), and the bound on the energy product is for a coercivity as large as that field.", "With so heavy an element, second variation can be a third off a self-consistent result.", "The anisotropy is for 0 K, and includes the dipolar energy. We haven't tested the orbital moments against measurements.", "The remaining notes are on the crystal's structure and ground state.", "A non-collinear magnetic order, of which none was calculated, may be lower.", "r²SCAN can give a metal moments that are too large, or that the real one lacks, and can choose the wrong order.", "r²SCAN's large moments on Mn made several metals' volumes over 5% too large in our tests."], "caution": "The crystal's structure or ground state is in some doubt; see the notes after the results.", "values": {"anisotropy_constant_MJ_per_m3": 7.05, "anisotropy_energy_meV_per_magnetic_atom": 1.4, "easy_axis": "[210]", "hard_axis": "c", "direction_is_clear_of_the_k_point_error": true, "anisotropy_field_T": 61, "magnetic_hardness_parameter": 10.22, "bound_on_the_energy_product_kJ_per_m3": 17, "spin_magnetisation_T": 0.29, "orbital_moments_μB": {"spins along [210]": {"Sc": 0.001, "Mn": 0.03, "Ir": -0.019}, "spins along b": {"Sc": -0.004, "Mn": 0.017, "Ir": 0.009}}}, "structure": {"cell": {"a": 5.128, "c": 8.625}, "sites": [["Sc", "4f", "1/3", "2/3", 0.0615], ["Mn", "6h", 0.8317, 0.6634, 0.25], ["Ir", "2a", 0, 0, 0]], "relaxed_in": "r²SCAN", "starting_structure": "a calculated one from the Alexandria database"}, "ground_state": {"method": "r²SCAN", "program": "dft", "energy_above_hull_meV_per_atom": 20, "magnetic_order": "ferrimagnetic", "kind_of_order_is_decided_in_this_method": false}, "notes_on_the_results": {"notes": ["In the calculated order, spins are opposed in 2/3 of the Mn–Mn pairs at 2.54 Å and in 2/3 at 2.59 Å. The real crystal's pattern can be another.", "Spin–orbit coupling is added to the collinear state by second variation. In r²SCAN the spin moments within atomic spheres are Sc −0.24; Mn 3.27 and −3.40; Ir 0.09 μB.", "The easiest direction is [210]. Spins along b cost 1.44 meV per magnetic atom more, and along c, the hardest, 1.50. The barrier between the first two is K = 7.05 MJ/m³, to within about 0.11 from the k-points and how they are summed. The order has less symmetry than the crystal, and these directions are for one of its domains.", "In meV per magnetic atom, the energy along b less that along [210] is made of +1.52 from spin–orbit coupling in second variation with smearing, +0.04 from removing the smearing and −0.12 from the dipolar fields between the atoms (without a sample's shape). Half the change in each element's spin–orbit energy is Sc −0.01, Mn −0.17, Ir +1.68. That splits what two elements cause together equally between them, and would add up to the first part if second order were exact.", "Orbital moments are means over a site's atoms, projected on orthogonalised (Löwdin) atomic orbitals, in second variation, and positive where parallel to the atom's spin.", "The dipolar part is summed over the spin density of the run without spin–orbit coupling. It leaves out each atom's field on itself, taking an atom to be all the points that lie nearest to it.", "In its projected form, r²SCAN sees the spin density only along the direction that is being tested, so a tilt of the spins away from that direction has no exchange field. Symmetry lets the spins cant when they lie along some of these directions. The projected form leaves out the energy of that canting, which can exceed the whole anisotropy, and reverse its sign.", "The finest k-mesh has 1,440 points. The directions' energies are summed on it by tetrahedra, which have no smearing but converge more slowly with the k-mesh. The density, the spin and orbital moments and the elements' shares have a Gaussian smearing of 0.1 eV. The PAW data and the cutoff, of 627 eV, are the defaults of the DFT code.", "The remaining notes are on the crystal's structure and ground state.", "The crystal lies 20 meV per atom above another structure of this formula, one from Alexandria in space group C2/m.", "The magnetic order is undecided, since the lowest states are too close to rank with confidence.", "In its magnetic order, a distortion strains the crystal by up to 2.5% and shifts atoms by up to 0.04 Å, which is averaged out in the structure that is given."]}, "run_times": {"this_property": ["r²SCAN single point (12 atoms, 180 k-points, spin-polarised): 1.7 min on 4 vCPUs (Intel Xeon).", "NumPy and SciPy, dipolar sum over the spin density: 18 s on 4 vCPUs (Intel Xeon).", "r²SCAN single point with force-theorem magnetic anisotropy, continued from the converged state (12 atoms, 180 k-points, 1,440-point k-mesh for the non-self-consistent bands, spin-polarised): 13 min on 4 vCPUs (Intel Xeon).", "Together these used 59 vCPU-minutes."]}}